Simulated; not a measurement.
{"material": "amorphous SiO₂/largely crystalline HfO₂ with an oxide layer of 75% P and 25% Nd", "family": "dipole layers between amorphous silica and largely crystalline hafnia", "design": {"dopant": "P", "codopant": "Nd", "share": 25}, "added_cations_1e14_per_cm2": {"Nd": 1.81, "P": 5.44}, "method": "Learned potentials made this structure. NEP89 quenched the two films, and PET-MAD relaxed them, and then, with every mass set to 25 u, melted the middle of the stack at 5000 K, held it at 3200 K for 4.5 ps, cooled it to 1400 K in 9 ps and then to 100 K, and relaxed it. r²SCAN in our DFT code at 500 eV (PAW, Γ point, dipole correction) then relaxed it for up to 12 steps, towards 0.12 eV/Å. Atoms tagged 0 stayed where the potentials put them, and those tagged 2 moved as one body. The undoped stacks' and crystalline oxides' values were calculated beforehand in our DFT code, with the same PAW files. A threshold shift is the vacuum step of a blank, which is the same stack with a layer of HfO₂, less this stack's. The learned potential is poor for open 4f shells, so it melted La in place of Nd, and only the DFT relaxation tells the two apart. There Nd is trivalent, with its 4f electrons held in the core, so their levels are left out of the gap. In trials with P alone, no chain of bonds joined the silica to the hafnia in 3 of 16 cells. The shift of such a cell is that of two separate faces with the oxide between them, and not of a bonded gate stack.", "check_against_measurements": "This method missed its check: for six elements, differences between mean shifts were 0.32 V off, where 0.25 was allowed and predicting no change gives 0.44. That supports a large change's direction, and not its size. The other quantities are unchecked. No measured shift was compared for Nd. No measured shift was compared for P.", "limits": "There is no silicon channel, gate metal or fixed charge, and the layer was put at the interface by hand. The potentials have no explicit long-range electrostatics. PET-MAD's energies favour large dipoles more than r²SCAN's do, so it probably exaggerates differences between layers. The slab's free faces can set its gap. The melt's height is fixed by an assumed volume for each oxide, which the added thickness mostly repeats.", "note": "This is one small glass. Its step scatters from glass to glass by 0.6 to 1.2 V, depending on the layer, so only the mean of many is a prediction. A state's shares are as our DFT code divides it among the atoms, and another division would give other shares.", "caution": "Some of these results are doubtful; see the notes after them.", "zero_of_the_shifts": "The blank only adds HfO₂ to HfO₂, which should shift nothing, yet its vacuum step lies 0.26 ± 0.05 V from that of the stack with no layer, for an unknown cause. So the zero of these shifts is unsure by about that much, and those from the blank were mostly more negative than the measured ones.", "threshold_shift_of_all_cells_V": {"mean": -0.706, "standard_error": 0.099, "cells": 126, "mean_from_the_stack_with_no_layer": -0.432}, "r2SCAN": {"vacuum_step_hafnia_less_silica_eV": -1.04, "slab_gap_eV": 4.211, "highest_filled_state_shares": {"Si": 0.0, "O": 0.95, "Hf": 0.04, "P": 0.0, "Nd": 0.01}, "lowest_empty_state_shares": {"Si": 0.0, "O": 0.41, "Hf": 0.59, "P": 0.0, "Nd": 0.0}, "threshold_shift_V": -0.503, "largest_force_left_eV_per_angstrom": 1.977, "dopants": {"Nd": {"effective_coordination_number": 5.74, "oxygen_bond_angstrom": 2.366, "share_of_its_oxygens_on_Si": 0.17, "share_of_its_oxygens_on_Hf": 0.5}, "P": {"effective_coordination_number": 3.88, "oxygen_bond_angstrom": 1.527, "share_of_its_oxygens_on_Si": 0.05, "share_of_its_oxygens_on_Hf": 0.52}}, "Si_O_Si_bridges": 47, "oxygens_on_one_Si": 2, "O_O_bonds": 0}, "structure_from_the_learned_potentials": {"cell_angstrom": [10.5, 10.5, 30.0], "elements": "Si O Si Si Si O O O O Si O O Si O O O O O Si O O Si O O Si Si O Si O Si O O O O Si O O Si O Si O O O Si Si O Si Si Si O Si O O O Si O O O O O O O O Si O O O O O Si O O Hf O Hf O O O O O O Hf O O O Hf Hf O Hf O O Hf Hf Hf O O Hf O Hf O O Hf Hf Hf O Hf O O O Hf O O Hf Hf Hf O O O O O O Hf O O Hf O O O O O O O O O O Hf O O Hf Hf O O O O P P O P Nd P P O O O O O O O O O O O O O P O Nd O O O", "tags": "00001001110001000001110011011001110110111000011011000011100110111100100022121212221221212222211121112112212222112212212112211122222111111211111111111111111111111111111111", "positions_angstrom": [[8.664, 9.329, 6.135], [10.185, 8.838, 6.074], [7.684, 6.596, 5.988], [7.259, 2.282, 8.414], [8.943, 8.517, 11.009], [2.057, 10.131, 6.056], [5.978, 1.662, 7.62], [2.774, 5.241, 10.852], [3.77, 7.53, 11.715], [2.787, 2.376, 8.996], [9.453, 3.037, 5.141], [3.985, 9.291, 7.531], [4.941, 5.082, 6.161], [10.421, 0.156, 9.313], [10.035, 4.465, 7.39], [1.264, 8.725, 8.119], [8.048, 9.364, 7.655], [1.68, 3.224, 8.187], [7.469, 8.053, 8.454], [3.349, 9.965, 12.623], [3.573, 7.259, 9.226], [1.91, 10.233, 13.386], [6.226, 5.941, 5.645], [8.746, 0.332, 5.524], [5.265, 4.384, 9.102], [3.868, 6.374, 10.563], [8.416, 2.32, 7.298], [9.239, 0.8, 10.259], [4.148, 3.21, 9.265], [5.539, 1.998, 6.074], [4.389, 0.881, 5.804], [7.843, 2.111, 14.854], [10.29, 8.201, 10.164], [7.889, 1.359, 9.582], [3.386, 0.126, 6.845], [2.147, 1.963, 10.428], [0.439, 4.965, 9.835], [2.026, 5.938, 6.008], [8.794, 10.112, 11.274], [3.458, 9.086, 11.276], [6.739, 3.692, 9.033], [6.88, 1.986, 5.151], [7.811, 8.13, 5.386], [4.512, 8.522, 8.832], [0.859, 4.606, 8.304], [9.981, 2.012, 11.024], [1.0, 2.18, 11.548], [1.22, 8.806, 6.498], [1.228, 5.093, 11.254], [5.207, 5.477, 10.316], [9.922, 4.499, 5.761], [8.8, 5.603, 5.366], [1.813, 5.718, 7.609], [5.887, 7.891, 8.313], [0.151, 7.52, 13.026], [1.085, 3.71, 12.106], [6.032, 3.4, 19.045], [4.932, 5.23, 7.764], [3.539, 5.602, 5.542], [2.039, 9.397, 10.528], [8.521, 9.787, 15.769], [0.9, 5.006, 5.245], [4.602, 9.465, 10.169], [0.789, 9.283, 9.519], [7.754, 8.013, 10.045], [0.848, 6.368, 12.146], [4.967, 3.49, 5.85], [1.839, 7.519, 5.755], [0.966, 8.915, 13.18], [8.409, 1.913, 5.727], [7.998, 6.759, 7.602], [3.024, 1.074, 8.088], [6.226, 5.19, 23.333], [7.338, 3.441, 23.043], [1.984, 8.471, 18.307], [10.059, 10.438, 22.845], [0.673, 8.649, 21.189], [7.668, 1.692, 24.857], [8.877, 1.277, 20.748], [4.86, 1.688, 24.809], [10.058, 3.434, 22.841], [3.562, 10.438, 24.432], [8.412, 3.867, 19.803], [2.09, 10.437, 23.04], [7.34, 10.443, 23.043], [1.696, 5.371, 19.522], [0.974, 1.688, 23.322], [0.17, 9.409, 18.154], [0.976, 8.688, 23.325], [2.418, 8.689, 24.855], [2.417, 1.69, 24.848], [8.814, 3.438, 24.43], [0.976, 5.187, 23.323], [0.02, 10.435, 20.334], [2.909, 6.995, 19.282], [9.181, 7.768, 12.411], [6.227, 8.692, 23.331], [3.488, 9.13, 17.303], [9.824, 7.192, 20.757], [1.067, 3.474, 19.433], [4.81, 10.441, 22.849], [4.328, 6.718, 20.813], [4.231, 10.353, 20.839], [8.813, 10.44, 24.432], [7.67, 5.189, 24.859], [2.101, 1.769, 18.805], [10.112, 1.689, 24.801], [4.86, 5.189, 24.808], [2.088, 6.938, 23.041], [6.224, 1.691, 23.332], [5.527, 6.708, 19.237], [0.083, 1.335, 18.764], [3.562, 6.937, 24.433], [3.56, 3.438, 24.432], [8.809, 8.987, 17.702], [10.057, 6.937, 22.841], [4.86, 8.688, 24.805], [8.868, 9.102, 20.07], [2.417, 5.188, 24.854], [1.437, 7.421, 16.53], [2.211, 10.313, 19.528], [8.816, 6.938, 24.433], [7.67, 8.694, 24.858], [0.892, 1.601, 21.249], [4.908, 3.395, 20.773], [0.335, 6.847, 19.097], [4.809, 6.938, 22.848], [10.112, 5.186, 24.798], [4.809, 3.438, 22.85], [2.089, 3.44, 23.036], [10.112, 8.683, 24.801], [3.336, 4.892, 20.667], [3.6, 8.576, 21.121], [5.809, 5.168, 21.293], [6.017, 1.599, 21.207], [4.866, 10.466, 17.27], [0.352, 5.245, 21.15], [7.338, 6.942, 23.048], [7.286, 0.088, 20.222], [10.046, 3.041, 20.716], [2.233, 0.19, 14.874], [7.919, 0.224, 18.236], [3.409, 1.48, 17.296], [1.058, 2.832, 16.645], [7.427, 3.854, 18.638], [6.485, 1.528, 14.58], [7.285, 7.809, 18.11], [0.176, 6.762, 16.028], [9.369, 1.575, 16.664], [1.592, 4.258, 16.407], [7.169, 9.291, 15.044], [0.042, 6.85, 14.5], [3.523, 1.967, 20.265], [7.292, 5.354, 18.127], [6.737, 0.019, 14.085], [5.39, 0.029, 19.16], [9.412, 7.224, 16.667], [7.942, 6.574, 20.194], [1.271, 1.111, 12.732], [2.349, 4.779, 17.62], [2.448, 4.279, 15.166], [6.121, 9.318, 16.178], [7.966, 3.129, 17.452], [5.622, 1.4, 15.897], [7.009, 6.638, 19.002], [0.281, 5.174, 16.25], [3.419, 2.122, 14.945], [5.527, 2.199, 13.63], [6.168, 9.161, 21.17], [7.285, 8.052, 14.297]]}, "structure_after_r2SCAN": {"cell_angstrom": [10.5, 10.5, 30.0], "elements": "Si O Si Si Si O O O O Si O O Si O O O O O Si O O Si O O Si Si O Si O Si O O O O Si O O Si O Si O O O Si Si O Si Si Si O Si O O O Si O O O O O O O O Si O O O O O Si O O Hf O Hf O O O O O O Hf O O O Hf Hf O Hf O O Hf Hf Hf O O Hf O Hf O O Hf Hf Hf O Hf O O O Hf O O Hf Hf Hf O O O O O O Hf O O Hf O O O O O O O O O O Hf O O Hf Hf O O O O P P O P Nd P P O O O O O O O O O O O O O P O Nd O O O", "tags": "00001001110001000001110011011001110110111000011011000011100110111100100022121212221221212222211121112112212222112212212112211122222111111211111111111111111111111111111111", "positions_angstrom": [[8.664, 9.329, 6.135], [10.185, 8.838, 6.074], [7.684, 6.596, 5.988], [7.259, 2.282, 8.414], [8.889, 8.532, 11.008], [2.057, 10.131, 6.056], [5.978, 1.662, 7.62], [2.7, 5.321, 10.902], [3.785, 7.536, 11.722], [2.78, 2.368, 9.006], [9.453, 3.037, 5.141], [3.985, 9.291, 7.531], [4.941, 5.082, 6.161], [10.421, 0.149, 9.325], [10.035, 4.465, 7.39], [1.264, 8.725, 8.119], [8.048, 9.364, 7.655], [1.68, 3.224, 8.187], [7.469, 8.053, 8.454], [3.294, 9.893, 12.667], [3.574, 7.254, 9.23], [1.911, 10.154, 13.474], [6.226, 5.941, 5.645], [8.746, 0.332, 5.524], [5.251, 4.378, 9.105], [3.855, 6.382, 10.583], [8.416, 2.32, 7.298], [9.258, 0.809, 10.281], [4.135, 3.205, 9.264], [5.539, 1.998, 6.074], [4.389, 0.881, 5.804], [6.474, 2.358, 15.015], [10.257, 8.205, 10.191], [7.935, 1.423, 9.603], [3.386, 0.126, 6.845], [2.157, 1.933, 10.447], [0.423, 4.954, 9.842], [2.026, 5.938, 6.008], [8.749, 10.121, 11.252], [3.443, 9.08, 11.292], [6.732, 3.7, 9.008], [6.88, 1.986, 5.151], [7.811, 8.13, 5.386], [4.512, 8.522, 8.832], [0.859, 4.606, 8.304], [10.049, 1.909, 11.158], [1.073, 2.166, 11.624], [1.22, 8.806, 6.498], [1.16, 5.13, 11.294], [5.164, 5.446, 10.332], [9.922, 4.499, 5.761], [8.8, 5.603, 5.366], [1.813, 5.718, 7.609], [5.887, 7.891, 8.313], [-0.025, 7.544, 13.081], [1.092, 3.72, 12.122], [4.522, 3.12, 19.09], [4.932, 5.23, 7.764], [3.539, 5.602, 5.542], [2.025, 9.382, 10.535], [7.173, 9.898, 15.738], [0.9, 5.006, 5.245], [4.573, 9.474, 10.166], [0.78, 9.266, 9.532], [7.722, 8.006, 10.041], [0.67, 6.346, 12.235], [4.967, 3.49, 5.85], [1.839, 7.519, 5.755], [0.83, 8.943, 13.158], [8.409, 1.913, 5.727], [7.998, 6.759, 7.602], [3.024, 1.074, 8.088], [4.646, 4.994, 23.348], [5.758, 3.244, 23.057], [0.648, 8.294, 18.787], [8.479, 10.242, 22.86], [-0.804, 8.458, 21.169], [6.088, 1.495, 24.871], [7.325, 1.14, 20.649], [3.279, 1.492, 24.823], [8.478, 3.237, 22.855], [1.982, 10.241, 24.446], [6.784, 3.797, 20.004], [0.509, 10.241, 23.054], [5.759, 10.246, 23.058], [0.16, 5.055, 19.523], [-0.606, 1.491, 23.336], [-1.272, 9.026, 18.436], [-0.604, 8.492, 23.339], [0.837, 8.492, 24.869], [0.837, 1.494, 24.862], [7.234, 3.242, 24.444], [-0.604, 4.99, 23.337], [-1.533, 10.251, 20.294], [1.509, 6.509, 19.215], [9.014, 7.812, 12.437], [4.647, 8.496, 23.346], [1.99, 8.994, 17.577], [8.326, 7.014, 20.777], [-0.627, 3.216, 19.448], [3.23, 10.244, 22.863], [2.854, 6.463, 20.753], [2.769, 10.188, 20.768], [7.233, 10.244, 24.446], [6.09, 4.993, 24.873], [0.602, 1.59, 18.908], [8.531, 1.492, 24.816], [3.28, 4.993, 24.822], [0.508, 6.742, 23.055], [4.643, 1.495, 23.346], [4.14, 6.89, 19.27], [-1.289, 0.992, 18.589], [1.982, 6.741, 24.447], [1.98, 3.242, 24.446], [7.481, 8.822, 17.565], [8.477, 6.74, 22.856], [3.28, 8.491, 24.819], [7.318, 8.922, 20.221], [0.837, 4.991, 24.868], [0.269, 7.236, 16.942], [0.722, 10.222, 19.712], [7.236, 6.742, 24.447], [6.09, 8.498, 24.873], [-0.717, 1.433, 21.26], [3.386, 3.17, 20.806], [-1.147, 6.545, 19.175], [3.229, 6.742, 22.862], [8.532, 4.99, 24.812], [3.229, 3.242, 22.864], [0.509, 3.243, 23.051], [8.532, 8.487, 24.815], [1.837, 4.578, 20.664], [2.034, 8.36, 20.775], [4.295, 4.987, 21.269], [4.488, 1.366, 21.236], [3.272, 10.32, 17.091], [-1.122, 5.034, 21.22], [5.758, 6.745, 23.063], [5.77, -0.11, 20.149], [8.432, 2.89, 20.806], [2.194, -0.105, 15.054], [6.571, -0.011, 18.233], [1.869, 1.406, 17.345], [-0.633, 2.77, 16.183], [5.889, 3.691, 18.779], [5.132, 1.76, 14.758], [6.116, 7.469, 17.938], [-0.813, 6.834, 15.997], [7.876, 1.532, 16.73], [0.067, 4.128, 16.257], [5.832, 9.479, 14.961], [-0.309, 6.995, 14.568], [2.012, 1.758, 20.374], [5.592, 5.141, 18.227], [5.397, 0.3, 14.161], [3.885, -0.078, 19.03], [8.376, 7.452, 16.212], [6.462, 6.422, 20.199], [1.43, 1.239, 12.959], [0.718, 4.332, 17.622], [1.084, 4.272, 15.17], [4.779, 9.333, 16.096], [6.586, 3.02, 17.669], [4.294, 1.55, 16.077], [5.574, 6.524, 18.986], [-1.08, 5.251, 16.08], [2.207, 2.276, 15.13], [4.149, 2.47, 13.839], [4.585, 9.024, 21.159], [6.025, 8.378, 14.033]]}, "notes_on_the_results": {"known_limit": "Where our DFT code holds a lanthanide's 4f shell in the core, it uses pslibrary's PAW files with an added f projector. That projector was set by agreement with VASP, so a repeat in VASP isn't wholly independent. "}, "run_times": ["melt and quench of 2 cells with the learned potential PET-MAD, 64 runs (170 atoms): 2,519 to 5,143 s each on 4 vCPUs (AMD EPYC, Intel Xeon).", "r²SCAN relaxation in our DFT code, 127 runs (170 atoms): 147 to 1,183 s each on 16 vCPUs (AMD EPYC, Intel Xeon).", "HSE06 single point in our DFT code, 4 runs (170 atoms): 701 to 963 s each on 16 vCPUs (Intel Xeon).", "r²SCAN relaxation in our DFT code (170 atoms): 905 s on 16 vCPUs (Intel Xeon)."]}